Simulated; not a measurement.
{"material": "amorphous Si₆₅N₁₈C₁₇ at 2.502 g/cm³", "family": "covalent amorphous films", "design": {"base": "Si", "second": "N", "second_percent": 18, "third": "C", "third_percent": 17, "fourth": null, "fourth_percent": 0, "packing": 97}, "nominal_atomic_percent": {"C": 17.0, "N": 18.0, "Si": 65.0}, "method": "One cell of this glass, which learned potentials quenched from the melt and DFT then relaxed. One cell's values scatter about the glass's. Springs hindered gas molecules from forming while it was hot, and where there is Si they also hinder any O from bonding to C or H. The density is an input. So fast a quench leaves far more dangling bonds than a real film has, and the composition may really crystallise or unmix. VASP then calculated the cells in r²SCAN+rVV10 at one k-point, without spin. A cell counts as relaxed if no force is over 0.15 eV/Å. A learned potential proposes how the ions follow a strain or a field, and directions in which it slides are pinned. That can leave one cell's modulus a fifth too high. The moduli are Voigt's averages, an upper bound. Neighbours are counted within 0.4 Å of the sum of their covalent radii but not across four-membered rings, and their means are over the atoms other than hydrogen. The mean bond length averages each kind of bond's median, and leaves out bonds to hydrogen. The formation energy is from the elements' crystals and molecules, whose runs had their own cutoff and k-meshes, with no correction. The electrons' responses are plain r²SCAN's. The spectrum is of independent electrons on a finer mesh, with the empty bands raised by HSE06's shift. The index is at 633 nm, from ε∞ in a finite field, with that spectrum's dispersion. A defect's absorption can pull a cell's index below √ε∞.", "check_against_measurements": {"summary": "Against measurements on deposited films, at their measured densities, this method's mean error, and its root-mean-square error in a change, were: Young's modulus 15% high and 31% (9 cases, and 4 with no value); index 31% high and 76% (10 cases, and 7 with no value); dielectric constant κ 4% low and 23% (13 cases, and 1 with no value). Over amorphous materials of all sorts, they were 1% high and 2% for 50 bond lengths, and 1% high and 13% for 53 coordination numbers. The index did no better than predicting no change. No formation energy or thermal conductivity was compared.", "properties": {"Young's modulus": {"bar": "missed, with an error in a change of 31%, against a bar of 22% and 143% for predicting no change", "least_change_taken_as_resolved": "37%"}, "dielectric constant κ": {"bar": "missed, with an error in a change of 23%, against a bar of 15% and 40% for predicting no change", "least_change_taken_as_resolved": "27%"}, "mean bond length": {"bar": "missed, with an error in a change of 2.7% among films, against a bar of 2% and 22% for predicting no change", "least_change_taken_as_resolved": "4%"}, "mean coordination number": {"bar": "missed, with an error in a change of 13% (15% among films), against a bar of 10% and 69% for predicting no change", "least_change_taken_as_resolved": "17%"}}, "failed": {"refractive index": "an error in a change of 76%, against a bar of 3.5% and 18% for predicting no change"}}, "atoms_in_the_cell": {"C": 17, "N": 18, "Si": 65}, "density_g_per_cm3": 2.502, "youngs_modulus_gpa": 166.039, "mean_coordination": 3.74, "mean_bond_length_angstrom": 2.037, "formation_energy_ev_per_atom": -0.117, "pressure_gpa": -3.595, "bulk_modulus_gpa": 92.739, "shear_modulus_gpa": 69.09, "hse06_gap_between_levels_at_gamma_ev": 0.62, "failures": ["It gave no response to a field. Its gap in r²SCAN is under 0.25 eV, which is too narrow for a finite field."], "structure_from_the_learned_potential": {"cubic_cell_side_angstrom": 11.484, "positions_angstrom": {"C": [[3.785, 3.92, 5.534], [6.428, 5.932, 1.575], [5.692, 3.664, 0.416], [10.05, 2.273, 3.148], [7.564, 3.992, 3.358], [2.079, 1.853, 7.08], [6.835, 8.485, 5.982], [2.558, 1.647, 4.11], [11.157, 0.626, 8.772], [3.38, 1.651, 1.101], [1.1, 3.527, 2.194], [4.208, 6.867, 6.918], [11.235, 0.64, 5.428], [5.167, 6.274, 4.213], [2.78, 4.546, 8.213], [9.084, 4.061, 0.734], [2.102, 10.634, 6.968]], "N": [[1.889, 2.152, 9.935], [0.821, 0.538, 2.306], [3.952, 4.106, 2.686], [4.147, 9.11, 5.029], [8.495, 6.536, 7.823], [1.405, 11.306, 11.135], [1.981, 5.71, 3.978], [10.46, 5.139, 3.455], [8.075, 6.598, 4.045], [0.613, 3.502, 5.09], [0.059, 3.408, 8.474], [7.351, 5.394, 10.184], [10.97, 1.826, 0.169], [1.566, 10.131, 4.197], [10.128, 5.405, 9.868], [2.552, 9.915, 1.646], [9.028, 7.824, 10.284], [5.843, 4.651, 7.582]], "Si": [[1.36, 9.217, 2.725], [9.416, 2.496, 11.095], [10.43, 9.121, 1.991], [5.196, 10.347, 4.3], [8.99, 3.16, 6.695], [0.644, 4.557, 3.701], [9.28, 7.547, 0.538], [5.089, 7.629, 5.456], [9.251, 3.919, 2.697], [2.432, 9.527, 8.434], [11.427, 1.998, 1.893], [5.289, 2.693, 5.281], [1.701, 5.932, 8.396], [9.712, 6.308, 4.543], [8.55, 10.615, 1.776], [7.263, 1.292, 11.053], [2.844, 2.869, 11.149], [8.708, 6.291, 9.531], [8.685, 0.944, 3.302], [4.864, 3.489, 10.245], [6.623, 3.134, 7.153], [9.548, 5.514, 6.808], [6.711, 2.417, 3.378], [7.417, 7.903, 7.635], [10.639, 10.337, 9.229], [10.158, 2.325, 8.672], [4.696, 9.504, 9.125], [6.721, 9.425, 2.713], [7.811, 8.266, 4.412], [5.237, 7.378, 8.425], [3.038, 8.831, 0.329], [11.102, 5.068, 8.503], [5.866, 5.294, 9.244], [8.545, 9.253, 9.409], [6.141, 1.793, 9.052], [4.172, 4.962, 7.054], [10.67, 2.413, 5.014], [6.756, 5.646, 3.431], [4.781, 5.002, 1.381], [5.446, 9.191, 11.328], [10.364, 5.343, 0.122], [2.143, 0.078, 1.183], [1.246, 4.584, 0.617], [1.151, 0.342, 4.032], [4.095, 0.818, 4.748], [7.464, 10.519, 11.142], [6.821, 7.673, 1.112], [2.806, 2.735, 2.537], [1.196, 9.719, 10.4], [2.178, 7.0, 2.841], [7.278, 4.723, 0.365], [10.043, 8.78, 4.319], [2.488, 7.602, 7.086], [0.758, 0.491, 7.077], [2.464, 9.442, 5.541], [1.769, 3.031, 8.446], [3.416, 0.489, 6.934], [9.579, 11.04, 5.101], [5.509, 11.317, 7.914], [2.919, 6.445, 0.778], [2.207, 2.83, 5.524], [5.506, 1.981, 1.203], [0.59, 1.129, 10.397], [3.75, 5.108, 4.113], [6.88, 10.43, 6.037]]}}, "structure_relaxed_by_dft": {"cubic_cell_side_angstrom": 11.484, "positions_angstrom": {"C": [[3.782, 3.909, 5.53], [6.442, 5.924, 1.56], [5.716, 3.636, 0.412], [10.053, 2.288, 3.157], [7.605, 4.02, 3.422], [2.081, 1.854, 7.087], [6.821, 8.495, 5.975], [2.542, 1.659, 4.108], [11.127, 0.613, 8.79], [3.371, 1.665, 1.095], [1.103, 3.54, 2.189], [4.213, 6.852, 6.908], [11.237, 0.664, 5.428], [5.153, 6.297, 4.17], [2.793, 4.535, 8.233], [9.107, 4.07, 0.724], [2.067, 10.617, 6.994]], "N": [[1.865, 2.152, 9.943], [0.821, 0.546, 2.307], [3.967, 4.102, 2.676], [4.14, 9.123, 5.015], [8.477, 6.536, 7.814], [1.412, 11.312, 11.152], [2.009, 5.719, 3.964], [10.467, 5.168, 3.455], [8.069, 6.629, 4.009], [0.615, 3.529, 5.089], [0.039, 3.386, 8.437], [7.362, 5.362, 10.165], [10.96, 1.813, 0.182], [1.565, 10.148, 4.197], [10.151, 5.41, 9.835], [2.578, 9.929, 1.662], [8.998, 7.807, 10.294], [5.854, 4.636, 7.57]], "Si": [[1.361, 9.233, 2.725], [9.405, 2.498, 11.112], [10.415, 9.088, 2.07], [5.196, 10.372, 4.288], [8.954, 3.118, 6.693], [0.644, 4.577, 3.693], [9.291, 7.538, 0.554], [5.082, 7.642, 5.444], [9.26, 3.94, 2.689], [2.413, 9.479, 8.436], [11.422, 2.012, 1.901], [5.283, 2.665, 5.275], [1.655, 5.873, 8.168], [9.671, 6.284, 4.558], [8.582, 10.637, 1.78], [7.255, 1.307, 11.076], [2.836, 2.865, 11.143], [8.706, 6.274, 9.521], [8.679, 0.956, 3.299], [4.853, 3.494, 10.251], [6.602, 3.089, 7.161], [9.469, 5.475, 6.793], [6.724, 2.452, 3.415], [7.395, 7.902, 7.629], [10.603, 10.371, 9.342], [10.132, 2.315, 8.675], [4.687, 9.482, 9.137], [6.734, 9.448, 2.706], [7.823, 8.294, 4.405], [5.224, 7.369, 8.419], [3.081, 8.819, 0.373], [11.068, 5.04, 8.429], [5.881, 5.284, 9.225], [8.54, 9.23, 9.399], [6.102, 1.781, 9.08], [4.181, 4.945, 7.041], [10.67, 2.44, 5.012], [6.772, 5.653, 3.402], [4.805, 4.983, 1.372], [5.475, 9.138, 11.312], [10.388, 5.334, 0.093], [2.164, 0.107, 1.197], [1.272, 4.623, 0.623], [1.144, 0.364, 4.031], [4.066, 0.815, 4.756], [7.493, 10.533, 11.131], [6.836, 7.664, 1.126], [2.809, 2.741, 2.539], [1.224, 9.731, 10.421], [2.322, 7.029, 2.892], [7.299, 4.703, 0.354], [10.062, 8.781, 4.412], [2.499, 7.604, 7.009], [0.749, 0.505, 7.08], [2.462, 9.47, 5.534], [1.754, 3.024, 8.452], [3.398, 0.474, 6.927], [9.588, 11.06, 5.106], [5.47, 11.322, 7.932], [2.967, 6.43, 0.766], [2.199, 2.833, 5.523], [5.523, 1.966, 1.259], [0.572, 1.132, 10.413], [3.769, 5.088, 4.115], [6.853, 10.452, 6.058]]}}, "run_times": ["melt and quenches on learned NEPs in LAMMPS, and an anneal on PET-MAD-S 1.6, 6 runs (100 atoms): 5,237 to 6,301 s each on 4 vCPUs (AMD EPYC).", "r²SCAN+rVV10 relaxation in VASP, 6 runs (100 atoms): 277 to 745 s each on 16 vCPUs (AMD EPYC, Intel Xeon).", "r²SCAN response to a field in VASP (100 atoms): 2,091 s on 16 vCPUs (AMD EPYC).", "r²SCAN+rVV10 force constants in VASP (100 atoms): 620 s on 16 vCPUs (AMD EPYC).", "r²SCAN+rVV10 elastic constants in VASP, 6 runs (100 atoms): 648 to 951 s each on 16 vCPUs (AMD EPYC, Intel Xeon).", "HSE06 levels in VASP, 4 runs (100 atoms): 100 to 132 s each on 16 vCPUs (Intel Xeon).", "r²SCAN optical spectrum in VASP, 4 runs (100 atoms): 349 to 559 s each on 16 vCPUs (AMD EPYC, Intel Xeon).", "r²SCAN response to a field in VASP, with no result, 3 runs: 42 to 74 s each on 16 vCPUs (AMD EPYC, Intel Xeon)."]}